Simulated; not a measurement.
{"series": "The residual resistivity of Cu (fcc) with Al on sites of Cu", "what_changes": "their number", "about": "These values are gathered from the members' own records, and the series may have further members that aren't given here. A pair of members is compared in the methods that have both. The methods disagree on it if two put it in opposite orders, each by more than any stated margin, and it's otherwise too close to tell if one is within that margin. Signs are counted likewise. A percentage is null where the mean size is within the margin. Agreement between methods doesn't show that they're right.", "quantities": [{"quantity": "the residual resistivity, in µΩ·cm", "methods_and_checks": ["The Kubo–Greenwood formula on plane-wave DFT in VASP, with our own extrapolation from an added scattering rate η to none, in three random supercells of about 200 sites, with their atoms at rest after relaxations by a learned potential and then PBEsol. The cells' scatter leaves a value unsure by several per cent or more, in all the methods alike, so close members' order is unsure. We didn't calculate whether a crystal would hold so much disorder. We compared about 680 of our results with about 3 defects for each 100 sites, in PBEsol, with the dilute limit by another method and program, which they needn't match exactly. In hosts with ample carriers, about 530 defects with no spin gave a median of 0.99 times that limit, with four fifths between 0.78 and 1.22 times, and all between 0.3 and 2.5. Another 70 weak scatterers, whose limit is under 5 µΩ·cm, gave 0.8 to 2.3 times, and 34 that were run with spin 0.2 to 1.9. In semimetals and other hosts with few carriers, 46 gave 0.1 to 3.3 times. That leaves out the cases that we call unresolved and ten whose guests lay in another place, and no larger amount was compared. The functionals share these errors, so their spread is no bound on them. This method narrowly passed its lab check on crystals. r²SCAN (or PBEsol, for three with moments) was off by a factor of 1.32 on average, where our limit for passing is 1.35, against the measured residual resistivities of 21 crystals with 2 to 26% of vacancies or solutes. It gave 0.6 to 1.3 times the measured value, but 3.5 times for one nitride whose perfect crystal is unstable. It put in the right order all ten pairs that differ only in amount, and whose measured values differ by over 20%. None had interstitials or exchanged atoms, and none was of NiAl, TiN, Ru, Mo, Rh or Ir."], "members": [{"member": "2.9 for each 100 of all its sites", "r²SCAN": 2.8, "PBEsol": 2.7, "LDA": 2.7}, {"member": "5.8 for each 100 of all its sites", "r²SCAN": 5.2, "PBEsol": 4.8, "LDA": 4.8}, {"member": "12.0 for each 100 of all its sites", "r²SCAN": 9.3, "PBEsol": 8.8, "LDA": 8.7}], "agreement": {"margin": 2.0, "all methods": {"on_each_member's_sign": {"agree": 3, "disagree": 0}, "on_each_pair's_order": {"agree": 3, "disagree": 0}}, "PBEsol against r²SCAN": {"on_each_member's_sign": {"agree": 3, "disagree": 0}, "on_each_pair's_order": {"agree": 3, "disagree": 0}, "mean_difference": -0.333, "mean_absolute_difference_as_percent_of_the_mean_size": 5.8, "mean_absolute_difference_in_changes_between_members_as_percent_of_their_mean_size": 6.2}, "LDA against r²SCAN": {"on_each_member's_sign": {"agree": 3, "disagree": 0}, "on_each_pair's_order": {"agree": 3, "disagree": 0}, "mean_difference": -0.367, "mean_absolute_difference_as_percent_of_the_mean_size": 6.4, "mean_absolute_difference_in_changes_between_members_as_percent_of_their_mean_size": 7.7}}}]}